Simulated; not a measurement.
{"formula": "Si2ON2", "space_group": "Cmc2_1", "property": "a dopant's or impurity's charge states, levels and formation energy", "of": {"defect": "S on O's site"}, "series": ["Guests on O's site in Si2ON2 (Cmc2_1)", "S on O's site in different crystals"], "results": {"r²SCAN": {"method": {"name": "r²SCAN supercell at one k-point, searched from several starting structures in PBEsol, corrected for its size, and set against HSE06's band edges, with the energies of the states that are stable or nearly so from a larger supercell of 160 atoms", "program": "VASP 6.6.1 for the supercells and the alignment of the band edges, and our DFT code for the host's permittivities, gap in HSE06 and competing phases, with our own scripts for the search, the relaxations and the size correction", "known_error": "As it's run here, against 16 measured levels of s and p elements on a site (12 in Si or Ge), this method was 0.09 eV off on average, or 7% of the gap (34% at worst), where guessing mid-gap is 31% off. That passed our mark. It gave no value for 2 more. The tests of the method as it's run here weren't blind: the calculation, and our rules for which values count, were refined after results on those cases had been seen, though nothing was fitted to them. Localised holes have come out as much as 0.8 eV too deep, which for Zn in Ga₂O₃ was 108% of the measured depth. Formation energies were checked only for 8 interstitial 3d metals in Si, and were 0.43 eV (16%) from measured ones on average, and mostly too low.", "formation_energies": "They are VASP's, all lowered by 0.11 eV, which is our DFT code's difference from it on single points at a charge of 0, each with its own elements. That is because VASP's PAW files here are lighter."}, "values": {"host_band_gap_in_HSE06_eV": 6.62, "stable_charges": [1, 0, -2], "transition_levels": [{"charges": "+1/0", "rests_on": "the carrier's orbital in the distorted cell without it, which avoids self-interaction", "above_valence_band_eV": 0.81, "below_conduction_band_eV": 5.8, "kind": "hole localised at the defect"}, {"charges": "0/-2", "above_valence_band_eV": 5.98, "below_conduction_band_eV": 0.64}], "formation_energy_with_fermi_level_at_valence_band_top_eV": {"+2": 0.56, "+1": -0.19, "0": 0.62, "-1": 7.08, "-2": 12.57, "-3": 19.7}, "formation_energy_with_fermi_level_in_mid_gap_eV": 0.62, "growth_for_these_energies": {"favours_the_defect": "most", "chemical_potentials_from_elements_at_0_K_eV": {"S": -1.14, "O": -4.66}, "in_equilibrium_with": ["solid SiS₂ from the Materials Project", "solid Si₃N₄ from the Materials Project"]}, "unpaired_electrons": {"+1": 1, "0": 0, "-2": 0}, "capture_of_a_carrier": {"charge_before": -2, "captures": "hole", "zero_phonon_line_eV": 5.49, "relaxation_energy_eV": 1.65, "mean_phonon_energy_meV": 55, "huang_rhys_factor": null, "classical_barrier_to_nonradiative_capture_eV": 2.23, "emission_peak_if_radiative_eV": 3.84, "emission_width_at_300_K_eV": 0.8}}, "bader_charges": {"method": "Bader's partition of r²SCAN's density in our DFT code, on VASP's structures and spins, in units of e. They are usually much smaller than formal charges.", "by_the_cell's_charge": {"0": {"guest": -1.48, "atom_that_it_replaces": -1.7, "nearest_neighbours": [{"element": "Si", "count": 2, "mean_charge": 3.14, "in_the_perfect_crystal": 3.26}]}, "−2": {"guest": -1.44, "atom_that_it_replaces": -1.7, "nearest_neighbours": [{"element": "Si", "count": 2, "mean_charge": 2.34, "in_the_perfect_crystal": 3.26}]}}}, "second_code": {"method": "Our DFT code repeated the stable states in r²SCAN as single points on VASP's structures and spins, with its own PAW files and its own energies of the elements. It then searched each for a lower electronic state, with the spin free and the atoms held. The structures, the band edges, any change in a larger supercell and any hydrogen-like estimate are taken from the first calculation, so those aren't checked. For a localised carrier only the closed shell at its structure was repeated, since its energy is taken from that.", "levels_above_valence_band": {"(+1/0)": {"VASP_eV": 0.81, "dft_eV": 0.83, "difference_as_percent_of_the_gap": 0.2}, "(0/−2)": {"VASP_eV": 5.98, "dft_eV": 5.98, "difference_as_percent_of_the_gap": 0.0}}, "formation_energy_from_the_elements_in_mid_gap": {"VASP_eV": 4.26, "dft_eV": 4.15, "difference_as_percent": -2.7}, "search_by_charge": {"0": "It found no state more than 0.05 eV lower.", "−2": "It found no state more than 0.05 eV lower."}}}, "HSE06": {"method": {"name": "HSE06 supercell at one k-point, with the atoms relaxed from where r²SCAN left them after a search in PBEsol, and corrected for its size, with r²SCAN's changes of energy in a larger supercell of 160 atoms", "program": "Our DFT code, after the semilocal runs in VASP 6.6.1, with our own scripts for the search, the relaxations and the size correction", "known_error": "As it's run here, against 18 measured levels of s and p elements on a site (13 in Si or Ge), this method was 0.08 eV off on average, or 9% of the gap (36% at worst), and mostly too high, where guessing mid-gap is 32% off. That passed our mark. The tests of the method as it's run here weren't blind: the calculation, and our rules for which values count, were refined after results on those cases had been seen, though nothing was fitted to them. It usually binds a localised hole less deeply than the study in r²SCAN does."}, "values": {"host_band_gap_eV": 6.6, "stable_charges": [1, 0, -2], "transition_levels": [{"charges": "+1/0", "above_valence_band_eV": 0.25, "below_conduction_band_eV": 6.35}, {"charges": "0/-2", "above_valence_band_eV": 5.93, "below_conduction_band_eV": 0.67}], "capture_of_a_carrier": {"charge_before": 1, "captures": "electron", "zero_phonon_line_eV": 6.35, "relaxation_energy_eV": 1.09, "mean_phonon_energy_meV": 68, "huang_rhys_factor": 16.0, "classical_barrier_to_nonradiative_capture_eV": 6.32, "emission_peak_if_radiative_eV": 5.26, "emission_width_at_300_K_eV": 0.69}}}, "DD-RSH-CAM": {"method": {"name": "DD-RSH-CAM supercell at one k-point, with the atoms relaxed from where r²SCAN left them after a search in PBEsol, and corrected for its size, with r²SCAN's changes of energy in a larger supercell of 160 atoms", "program": "Our DFT code, after the semilocal runs in VASP 6.6.1, with our own scripts for the search, the relaxations and the size correction", "known_error": "As it's run here, against 16 measured levels of s and p elements on a site (13 in Si or Ge), this method was 0.10 eV off on average, or 10% of the gap (42% at worst), and mostly too high, where guessing mid-gap is 31% off. That passed our mark. It gave no value for 2 more. The tests of the method as it's run here weren't blind: the calculation, and our rules for which values count, were refined after results on those cases had been seen, though nothing was fitted to them. Localised holes have come out over 1 eV too deep, which for Li in MgO is over 150% of the measured depth."}, "values": {"host_band_gap_eV": 8.13, "stable_charges": [2, 1, 0, -2], "transition_levels": [{"charges": "+2/+1", "above_valence_band_eV": 0.73, "below_conduction_band_eV": 7.4}, {"charges": "+1/0", "above_valence_band_eV": 1.17, "below_conduction_band_eV": 6.96}, {"charges": "0/-2", "above_valence_band_eV": 7.17, "below_conduction_band_eV": 0.95}], "capture_of_a_carrier": {"charge_before": 1, "captures": "electron", "zero_phonon_line_eV": 6.96, "relaxation_energy_eV": 1.15, "mean_phonon_energy_meV": 70, "huang_rhys_factor": 16.4, "classical_barrier_to_nonradiative_capture_eV": 7.32, "emission_peak_if_radiative_eV": 5.81, "emission_width_at_300_K_eV": 0.72}}}}, "agreement": "The functionals r²SCAN, HSE06 and DD-RSH-CAM agree that this defect can turn positive (a donor level) or negative (an acceptor level), but not on its charges: in r²SCAN and HSE06 it is stable at a charge of +1, 0 and −2; in DD-RSH-CAM at +2, +1, 0 and −2. A level counts here however deep it is, and needn't dope the crystal. Of the levels that can be compared, (+1/0) differs most: r²SCAN, HSE06 and DD-RSH-CAM put it 12%, 4% and 14% of the way up their gaps, and differ by 10% of the gap. These results aren't independent: the hybrids start from r²SCAN's structures and spins, or from each other's, and try no other charge, and r²SCAN takes HSE06's band edges.", "formation_energy_from_the_elements_in_mid_gap": {"about": "The guest comes from its element at 0 K, and any atom that it replaces returns to its own, so no compound limits their chemical potentials. The Fermi level is in the middle of HSE06's gap, and each method has its own lowest charge there. The elements have r²SCAN's structures and magnetic orders in each method, but for weak moments and moves worth under 0.05 eV, and any change that r²SCAN found in a larger supercell is added in each. Unless it's noted otherwise, the r²SCAN and rev-vdW-DF2 values are VASP's, shifted by our DFT code's difference from it on single points in r²SCAN. The HSE06 value comes from the same code and supercells as its levels, with no dispersion forces. The rev-vdW-DF2 value comes from single points in VASP on r²SCAN's structures and spins, at each charge within 0.5 eV of the lowest in r²SCAN. HSE06's and rev-vdW-DF2's formation energies haven't been checked against measurements.", "r²SCAN": {"program": "VASP, shifted towards our DFT code", "charge": 0, "energy_eV": 4.15}, "HSE06": {"program": "our DFT code", "charge": 0, "energy_eV": 4.11, "by_charge_with_fermi_level_at_valence_band_top_eV": {"+1": 3.86, "0": 4.11, "−2": 15.96}}, "rev-vdW-DF2": {"program": "VASP, shifted towards our DFT code", "charge": 0, "energy_eV": 3.96}, "agreement": {"on_the_sign": "they agree", "spread_eV": 0.19, "spread_as_percent_of_the_mean_size": 5}}, "explaining_quantities": {"about": "These are for the first supercell, and the charges that came out stable, except those whose energy is only an estimate. Each functional relaxes from the last one's structure, and stops once it's predicted to gain under 8 meV more (16 in r²SCAN, after its first step), so distances may be a few hundredths of an Å off its own minimum, or still the last one's. One k-point can split bonds that should be equal, by as much as 6% for a soft centre in a narrow gap, and so a splitting of that size doesn't show a real distortion. A guest's move off its site may be false too. Orbitals are Kohn–Sham ones at the supercell's one k-point, which misses the band edges, and count from that functional's own valence-band top with no correction for the cell's charge, so they aren't transition levels. The nearest atoms needn't all be bonded.", "host_band_edges_on_r²SCAN's_structure_with_the_mean_potentials_aligned": {"r²SCAN": {"valence_band_top_eV": 0.0, "conduction_band_bottom_eV": 5.63}, "HSE06": {"valence_band_top_eV": -0.72, "conduction_band_bottom_eV": 5.9}}, "host_static_permittivity_in_r²SCAN_principal_values": [5.4, 6.1, 6.5], "r²SCAN": {"moments_and_shares": "within VASP's atomic spheres", "nearest_atoms_of_the_replaced_atom_Å": {"Si": [1.62, 1.63]}, "by_charge": {"+1": {"nearest_atoms_Å": {"Si": [2.15, 2.15]}, "guest_off_its_site_Å": 0.8, "largest_move_of_a_host_atom_Å": 0.29, "percent_of_the_trapped_carrier_on_the_guest": 67}, "0": {"nearest_atoms_Å": {"Si": [2.09, 2.11]}, "guest_off_its_site_Å": 0.76, "largest_move_of_a_host_atom_Å": 0.3, "the_cell's_moment_μB": 0, "highest_filled_orbital": {"eV": 0.07, "percent_on_the_guest": 48}, "lowest_empty_orbital": {"eV": 6.19, "percent_on_the_guest": 2}}, "-2": {"nearest_atoms_Å": {"Si": [2.21, 2.22]}, "guest_off_its_site_Å": 1.7, "largest_move_of_a_host_atom_Å": 0.38, "the_cell's_moment_μB": 0, "highest_filled_orbital": {"eV": 2.9, "percent_on_the_guest": 45}, "lowest_empty_orbital": {"eV": 5.69, "percent_on_the_guest": 14}}}}, "HSE06": {"moments_and_shares": "Hirshfeld's and Voronoi's, in our DFT code", "nearest_atoms_of_the_replaced_atom_Å": {"Si": [1.62, 1.62]}, "by_charge": {"+1": {"nearest_atoms_Å": {"Si": [2.16, 2.16]}, "guest_off_its_site_Å": 0.81, "largest_move_of_a_host_atom_Å": 0.3, "the_cell's_moment_μB": 1, "moment_on_the_guest_μB": 0.64, "highest_filled_orbital": {"eV": -0.21, "percent_on_the_guest": 1}, "lowest_empty_orbital": {"eV": 1.28, "percent_on_the_guest": 62}}, "0": {"nearest_atoms_Å": {"Si": [2.09, 2.09]}, "guest_off_its_site_Å": 0.75, "largest_move_of_a_host_atom_Å": 0.29, "the_cell's_moment_μB": 0, "highest_filled_orbital": {"eV": 0.1, "percent_on_the_guest": 51}, "lowest_empty_orbital": {"eV": 7.14, "percent_on_the_guest": 2}}, "-2": {"nearest_atoms_Å": {"Si": [2.18, 2.19]}, "guest_off_its_site_Å": 1.67, "largest_move_of_a_host_atom_Å": 0.38, "the_cell's_moment_μB": 0, "highest_filled_orbital": {"eV": 3.12, "percent_on_the_guest": 33}, "lowest_empty_orbital": {"eV": 6.61, "percent_on_the_guest": 9}}}}, "DD-RSH-CAM": {"moments_and_shares": "Hirshfeld's and Voronoi's, in our DFT code", "nearest_atoms_of_the_replaced_atom_Å": {"Si": [1.61, 1.61]}, "by_charge": {"+2": {"nearest_atoms_Å": {"N": [1.86], "Si": [2.07]}, "guest_off_its_site_Å": 1.29, "largest_move_of_a_host_atom_Å": 0.59, "the_cell's_moment_μB": 0, "highest_filled_orbital": {"eV": -0.27, "percent_on_the_guest": 11}, "lowest_empty_orbital": {"eV": 5.64, "percent_on_the_guest": 36}}, "+1": {"nearest_atoms_Å": {"Si": [2.17, 2.17]}, "guest_off_its_site_Å": 0.81, "largest_move_of_a_host_atom_Å": 0.34, "the_cell's_moment_μB": 1, "moment_on_the_guest_μB": 0.72, "highest_filled_orbital": {"eV": -0.22, "percent_on_the_guest": 1}, "lowest_empty_orbital": {"eV": 2.99, "percent_on_the_guest": 69}}, "0": {"nearest_atoms_Å": {"Si": [2.08, 2.09]}, "guest_off_its_site_Å": 0.77, "largest_move_of_a_host_atom_Å": 0.31, "the_cell's_moment_μB": 0, "highest_filled_orbital": {"eV": 0.23, "percent_on_the_guest": 60}, "lowest_empty_orbital": {"eV": 8.71, "percent_on_the_guest": 2}}, "-2": {"nearest_atoms_Å": {"Si": [2.2, 2.2]}, "guest_off_its_site_Å": 1.74, "largest_move_of_a_host_atom_Å": 0.37, "the_cell's_moment_μB": 0, "highest_filled_orbital": {"eV": 3.49, "percent_on_the_guest": 33}, "lowest_empty_orbital": {"eV": 8.28, "percent_on_the_guest": 9}}}}}, "structure": {"host": {"relaxed_in": "r²SCAN", "relaxed_by": "our DFT code", "cell": {"a": 8.885, "b": 5.501, "c": 4.856}, "sites": [["Si", "8b", 0.1768, 0.1507, 0], ["O", "4a", 0, 0.2111, 0.0515], ["N", "8b", 0.2182, 0.1241, 0.6551]], "starting_structure": "a measured one from the Crystallography Open Database"}, "defect_in_r²SCAN": {"supercell_vectors_Å": [[8.885, -5.501, 0.0], [-8.885, -5.501, 0.0], [0.0, -5.501, -9.712]], "the_16_nearest_atoms_from_the_guest_by_charge_Å": {"+1": [["Si", 1.86, -1.09, -0.01], ["Si", -1.86, -1.09, -0.01], ["N", -2.74, 0.14, 0.77], ["N", 2.74, 0.14, 0.77], ["N", 2.08, -1.26, -1.68], ["N", -2.08, -1.26, -1.68], ["O", 0.0, 2.39, -2.2], ["N", 1.91, -2.6, 0.75], ["N", -1.91, -2.6, 0.75], ["N", 2.52, 1.51, -1.67], ["N", -2.52, 1.51, -1.67], ["Si", -2.96, 1.69, -0.01], ["Si", 2.96, 1.69, -0.01], ["O", 0.0, 2.35, 2.63], ["N", -1.97, 2.88, 0.76], ["N", 1.97, 2.88, 0.76]], "0": [["Si", 1.76, -1.01, -0.5], ["Si", -1.78, -1.01, -0.5], ["N", 2.78, 0.17, 0.24], ["N", -2.8, 0.17, 0.24], ["N", 1.9, -2.55, 0.24], ["N", -1.92, -2.55, 0.24], ["N", 2.02, -1.2, -2.18], ["N", -2.04, -1.2, -2.18], ["O", -0.01, 2.46, 2.17], ["Si", 2.95, 1.73, -0.51], ["Si", -2.97, 1.72, -0.51], ["N", 1.97, 2.92, 0.25], ["N", 1.99, -1.18, 2.67], ["Si", 2.95, 0.06, 1.95], ["N", -1.98, 2.92, 0.26], ["N", -2.01, -1.18, 2.67]], "-2": [["Si", 1.22, -1.83, 0.19], ["Si", -1.22, -1.84, 0.19], ["O", 0.0, 1.69, -2.23], ["N", -2.55, -0.79, 0.96], ["N", 2.56, -0.79, 0.96], ["Si", -2.88, 0.74, 0.23], ["Si", 2.88, 0.74, 0.22], ["N", -2.54, 0.66, -1.48], ["N", 2.54, 0.67, -1.48], ["N", -2.03, 2.04, 1.0], ["N", 2.04, 2.05, 1.0], ["N", 1.87, -2.1, -1.48], ["N", -1.87, -2.1, -1.47], ["O", 0.0, 1.62, 2.89], ["Si", -1.6, 1.89, -2.23], ["Si", 1.6, 1.9, -2.23]]}}}, "notes": {"on all the methods": ["Charges from +2 to −4 were calculated, in a supercell of 80 atoms whose images lie 10.4 Å apart. There, at one mean-value k-point, away from Γ, VASP relaxed 59 defect structures with PBEsol, and then, with r²SCAN, the best at each charge that the defect held. A relaxation stops, often at its first step in the second functional, once it is predicted to gain under 4 meV more in the first or 8 meV in the second (16 after its first step), and that gain is counted. One that runs out of steps may have up to 50 meV left. The size correction (after Kumagai and Oba) uses a static permittivity of 5.4 to 6.5 by axis. Of the structures in PBEsol, 20 began from random distortions, at charges of +1, 0 and −2. Where PBEsol left other forms near the best there, the lowest few were relaxed in r²SCAN too. Last, ten in PBEsol began from the best structure of a nearby charge. That stage found no clearly lower state that is counted.", "An electron that might trap itself beside it wasn't sought.", "Only the nearest neighbours are listed, so longer bonds may be left out.", "Every value leaves out spin–orbit coupling, which in r²SCAN hardly changes the host's gap.", "The host was relaxed with its symmetry kept. On a coarser k-mesh that both codes took, VASP's gap with the supercell's PAW files differs from our DFT code's in HSE06 by +0.005 eV (+0.1%), and in DD-RSH-CAM by +0.015 eV (+0.2%).", "DD-RSH-CAM's share of exact exchange comes from the electronic permittivity in r²SCAN, and wasn't made self-consistent. Fitted to the screening in the random-phase approximation on r²SCAN's bands, its inverse range is 1.41 Å⁻¹.", "The search can still miss a lower structure. In 91 settled defects of a random sample, twelve further random starting structures at each charge that they held lowered the least energy at some Fermi level by over 0.1 eV in 11, in r²SCAN's first supercell. The median of those falls was 0.4 eV (17% of the gap), and the largest 1.9 eV. Counting unstable charges too, 27 of 424 states fell by over 0.1 eV. This record's values include no such further random structures.", "To scale any error here, 0.1 eV is 1.5% of this crystal's gap in HSE06. The tests and other runs of ours that the methods' notes cite mostly used earlier builds of the programs."], "on r²SCAN": ["Aligned by the mean electrostatic potential, HSE06's valence-band top lies 0.72 eV below r²SCAN's, and its conduction-band bottom 0.27 eV above r²SCAN's, whose gap is 5.63 eV with the supercell's settings. Unless it is said below, a deep level stays put while those edges move, so its depth changes by that edge's shift.", "With r²SCAN, VASP also relaxed the states that are stable or nearly so in a larger supercell, of 160 atoms whose images lie 13.2 Å apart, and corrected them likewise. That changed their energies by +0.01 eV at +1 with the hole trapped, −0.02 eV at 0, −0.04 eV at −1 and −0.02 eV at −2. The results include those changes, while the structures and the relaxation that follows a capture are the first cell's. Any other charge takes the change of the nearest one that was repeated without a trapped carrier. Counting from the valence-band top, the first cell alone gave (+1/0) at 0.85 eV; (0/−2) at 5.98 eV.", "At the level (+1/0) the hole is localised on a single S (one with 2 Si neighbours). Its energy is taken from the orbital that it empties, in the distorted cell with that orbital filled, since r²SCAN would spread it out, and moves with the valence-band top from r²SCAN to HSE06. The level (0/−2) takes more than one electron at once (negative U), and there the charge −1 lies 0.48 eV higher.", "At a charge of 0, it has 2 Si at 2.10 Å, where O had 2 Si at 1.62 Å, and lies 0.8 Å off the site. At a charge of −2, it has 2 Si at 2.21 Å, where O had 2 Si at 1.62 Å, and lies 1.7 Å off the site. At a charge of +1 the defect has the localised hole. 67% of its orbital is on one S, with 20% in all on two N nearby. The S's 2 bonds to Si, of 2.10 Å, lengthen by 0.06 Å. The S moves 0.50 Å relative to those neighbours.", "At a charge of +2 it or the atoms near it can rearrange, but the best such structure that was found misses being stable by 0.76 eV where it comes nearest: it has 1 N at 1.94 Å and 1 Si at 2.13 Å, where O had 2 Si at 1.62 Å (of which 1 Si is now 2.89 Å away), and lies 1.2 Å off the site.", "At a charge of −2 the defect can capture a hole from the valence-band top, which frees 5.49 eV. The atoms then move, by 7.5 amu^½ Å in mass-weighted distance, and give 1.65 eV to phonons, so the emission peaks at 3.84 eV. Of that relaxation, 0.24 eV is the correction for the cell's size, mostly for the ions' polarisation beyond it. The motion and its forces are only those within the cell. By the forces that set off that motion, the phonons' mean energy is 55 meV. That makes the band 0.71 eV wide at half its height in the cold, and 0.80 eV at 300 K. The two states' parabolas cross 2.2 eV up, which is the classical barrier to capture without light. Any error in HSE06's gap passes into these energies. This capture is at the level (−1/−2), 5.49 eV above the valence-band top and 1.12 eV below the conduction-band bottom. That isn't among the levels above, since the state at a charge of −1 misses being stable by 0.48 eV where it comes nearest. In that state, with one unpaired electron and 59% of the atoms' spin on one S and two Si, it has 2 Si at 2.11 Å, where O had 2 Si at 1.62 Å, and lies 1.1 Å off the site. Stiff modes rule the phonons' mean energy, and far softer ones the atoms' motion, so that Huang–Rhys factor can't be trusted. The hole is taken from its band's edge, though by this method it first traps itself in this crystal, by 0.26 eV, which would lower the zero-phonon line by as much. In our tests of an earlier version of this method in GaN, emission peaks were 0.15 to 0.9 eV too low, or 4 to 26% of its gap.", "By this method a hole also traps itself in the perfect crystal, by 0.26 eV, so no more than the rest of its depth binds it to the defect.", "With the Fermi level at the valence-band top, the formation energy is 27.16 eV at a charge of −4. By these runs that charge is never stable, and in a larger cell the defect may not keep it.", "N₂ and O₂ are taken as no richer than at 1000 K and 1 bar, and all else is at 0 K. With the Fermi level less than 0.19 eV above the valence-band top, or less than 0.33 eV below the conduction-band bottom, its energy is below zero, so it would form until it had pushed the Fermi level back.", "The supercell's shape and volume were held, and the strain around this S reaches its images, so the formation energies may be too high or too low.", "The size correction reaches 1.9 eV in the first supercell, so the energy at a charge of +2 and −3 is less sure. HSE06 often makes so wide a gap too narrow, by a few tenths of an eV or, in the widest, by over 2 eV, so levels may lie further from one edge or both than is given, and one just inside the true gap may be missed. The edges' error also passes into the formation energies of charged states, and of those with a shallow or localised carrier.", "The chemical potentials rest on energies at 0 K in r²SCAN, by our DFT code, of the elements, the host and any competing phases, each relaxed within its symmetry and searched for lower magnetic states in small cells. Those phases were picked from lists of known and predicted crystals by earlier calculations and learned potentials' estimates, so one may have been missed. Unmeasured cells that seem to be only the host with a little of the guest weren't counted.", "The formation energy depends only on the difference between the two chemical potentials, and other pairs may give the same.", "Between the charges 0 and −2 this S's Bader charge changes by only 0.04 e, so the carriers that make that difference probably lie mostly on the host's atoms."], "on HSE06": ["Our DFT code then relaxed the perfect cell and eight of the defect's structures in HSE06, on the same lattice. The perfect cell's atoms hardly moved. The valence-band top and the gap of 6.60 eV are HSE06's by our DFT code for the crystal's own cell, whose atoms were relaxed likewise, but on a k-mesh and with its symmetry kept. That narrowed the gap by 0.02 eV.", "At each structure's end our DFT code searched for a lower electronic state, with the net spin free. The atoms were held in that search, so it can miss a state that is lower only once they have moved. For the states that count it found none more than 0.03 eV lower.", "With r²SCAN, VASP also relaxed the states that are stable or nearly so in a larger supercell, of 160 atoms whose images lie 13.2 Å apart, and corrected them likewise. That changed their energies by +0.01 eV at +1, −0.02 eV at 0, −0.04 eV at −1 and −0.02 eV at −2. HSE06 wasn't run in that cell, and its energies at those charges are given the same changes. Any other charge takes the change of the nearest one that was repeated without a trapped carrier. Where its own hole is spread and not trapped, that state takes the change of the one without it.", "As the Fermi level rises through the gap, the defect's charge goes from +1 to 0, then −2. (+1/0) lies 0.25 eV above the valence-band top and 6.35 eV below the conduction-band bottom. (0/−2) lies 5.93 eV above the valence-band top and 0.67 eV below the conduction-band bottom. It takes more than one electron at once (negative U), and there the charge −1 lies 0.57 eV higher.", "Counting from the valence-band top, the study from r²SCAN's energies, in HSE06's gap of 6.62 eV on r²SCAN's structure, has (+1/0) at 0.81 eV; (0/−2) at 5.98 eV. That study's energy at a charge of +1 isn't plain r²SCAN's, whose self-interaction tends to spread a carrier. The trapped hole's energy is taken from its orbital, as calculated in the same structure without that carrier.", "At a charge of 0, it has 2 Si at 2.09 Å, where O had 2 Si at 1.62 Å, and lies 0.8 Å off the site. At a charge of +1, with one unpaired electron and 64% of the atoms' spin on one S, it has 2 Si at 2.16 Å, where O had 2 Si at 1.62 Å, and lies 0.8 Å off the site. At a charge of −2, it has 2 Si at 2.18 Å, where O had 2 Si at 1.62 Å, and lies 1.7 Å off the site.", "At a charge of +2 it can rearrange, but the best such structure that was found misses being stable by 0.26 eV where it comes nearest: it has 1 N at 1.87 Å and 1 Si at 2.09 Å, where O had 2 Si at 1.62 Å (of which 1 Si is now 3.03 Å away), and lies 1.2 Å off the site.", "The defect's own relaxation in HSE06 gained 0.04 eV at +2, 0.02 eV at +1, 0.01 eV at 0, 0.01 eV at −1, 0.01 eV at −2, 0.01 eV at −3 and 0.02 eV at −4. With self-interaction taken out, the study in r²SCAN traps a hole 0.81 eV from the valence-band top, at a charge of +1. Methods can differ by half an eV or more on such a carrier, even on one structure.", "At a charge of +1 the defect can capture an electron from the conduction-band bottom, which frees 6.35 eV. The atoms then move, by 3.3 amu^½ Å in mass-weighted distance, and give 1.09 eV to phonons, so the emission peaks at 5.26 eV. Of that relaxation, 0.29 eV is the correction for the cell's size, mostly for the ions' polarisation beyond it. The motion and its forces are only those within the cell. By the forces that set off that motion, the phonons' mean energy is 68 meV, and so the Huang–Rhys factor is 16. That makes the band 0.64 eV wide at half its height in the cold, and 0.69 eV at 300 K. The two states' parabolas cross 6.3 eV up, which is the classical barrier to capture without light. Any error in HSE06's gap passes into these energies. Stiff modes rule the phonons' mean energy, so the Huang–Rhys factor is a lower bound. This hybrid's light, as it's calculated here, wasn't checked against measurement.", "HSE06 often makes so wide a gap too narrow, by a few tenths of an eV or, in the widest, by over 2 eV, so levels may lie further from one edge or both than is given, and one just inside the true gap may be missed."], "on DD-RSH-CAM": ["Our DFT code then relaxed the perfect cell and eight of the defect's structures in DD-RSH-CAM, on the same lattice. The perfect cell's atoms moved by up to 0.09 Å, which gained 0.27 eV, and the defect's structures were given the same moves beforehand. The valence-band top and the gap of 8.13 eV are DD-RSH-CAM's by our DFT code for the crystal's own cell, whose atoms were relaxed likewise, but on a k-mesh and with its symmetry kept. That narrowed the gap by 0.09 eV. DD-RSH-CAM's share of exact exchange falls from 100% at short range to 31% at long range, which is the inverse of the crystal's electronic permittivity, and is half way between at 0.3 Å.", "At each structure's end our DFT code searched for a lower electronic state, with the net spin free. The atoms were held in that search, so it can miss a state that is lower only once they have moved. For the states that count it found none more than 0.03 eV lower.", "With r²SCAN, VASP also relaxed the states that are stable or nearly so in a larger supercell, of 160 atoms whose images lie 13.2 Å apart, and corrected them likewise. That changed their energies by +0.01 eV at +1, −0.02 eV at 0, −0.04 eV at −1 and −0.02 eV at −2. DD-RSH-CAM wasn't run in that cell, and its energies at those charges are given the same changes. Any other charge takes the change of the nearest one that was repeated without a trapped carrier. Where its own hole is spread and not trapped, that state takes the change of the one without it.", "As the Fermi level rises through the gap, the defect's charge goes from +2 to +1, then 0, then −2. (+2/+1) lies 0.73 eV above the valence-band top and 7.40 eV below the conduction-band bottom. (+1/0) lies 1.17 eV above the valence-band top and 6.96 eV below the conduction-band bottom. (0/−2) lies 7.17 eV above the valence-band top and 0.95 eV below the conduction-band bottom. It takes more than one electron at once (negative U), and there the charge −1 lies 0.56 eV higher.", "Counting from the valence-band top, the study from r²SCAN's energies, in HSE06's gap of 6.6 eV, has (+1/0) at 0.81 eV; (0/−2) at 5.98 eV. That puts (+1/0) 5.80 eV and (0/−2) 0.64 eV below HSE06's conduction-band bottom. That study's energy at a charge of +1 isn't plain r²SCAN's, whose self-interaction tends to spread a carrier. The trapped hole's energy is taken from its orbital, as calculated in the same structure without that carrier.", "At a charge of 0, it has 2 Si at 2.08 Å, where O had 2 Si at 1.61 Å, and lies 0.8 Å off the site. At a charge of +1, with one unpaired electron and 72% of the atoms' spin on one S, it has 2 Si at 2.17 Å, where O had 2 Si at 1.61 Å, and lies 0.8 Å off the site. At a charge of +2, it has 1 N at 1.86 Å and 1 Si at 2.07 Å, where O had 2 Si at 1.61 Å (of which 1 Si is now 3.10 Å away), and lies 1.3 Å off the site. At a charge of −2, it has 2 Si at 2.20 Å, where O had 2 Si at 1.61 Å, and lies 1.7 Å off the site.", "At a charge of −4 it can rearrange, but the best such structure that was found misses being stable by 0.58 eV where it comes nearest: it has 2 Si at 2.27 Å and 1 O at 2.59 Å, where O had 2 Si at 1.61 Å (of which 2 Si are now 2.81 Å away), and lies 2.3 Å off the site, and one O atom has moved 0.7 Å away from the defect's site.", "The defect's own relaxation in DD-RSH-CAM gained 0.16 eV at +2, 0.09 eV at +1, 0.03 eV at 0, 0.05 eV at −1, 0.05 eV at −2, 0.22 eV at −3 and 0.23 eV at −4. With self-interaction taken out, the study in r²SCAN traps a hole 0.81 eV from the valence-band top, at a charge of +1. Methods can differ by half an eV or more on such a carrier, even on one structure.", "At a charge of +1 the defect can capture an electron from the conduction-band bottom, which frees 6.96 eV. The atoms then move, by 3.2 amu^½ Å in mass-weighted distance, and give 1.15 eV to phonons, so the emission peaks at 5.81 eV. Of that relaxation, 0.30 eV is the correction for the cell's size, mostly for the ions' polarisation beyond it. The motion and its forces are only those within the cell. By the forces that set off that motion, the phonons' mean energy is 70 meV, and so the Huang–Rhys factor is 16. That makes the band 0.67 eV wide at half its height in the cold, and 0.72 eV at 300 K. The two states' parabolas cross 7.3 eV up, which is the classical barrier to capture without light. Any error in DD-RSH-CAM's gap passes into these energies. Stiff modes rule the phonons' mean energy, so the Huang–Rhys factor is a lower bound. This hybrid's light, as it's calculated here, wasn't checked against measurement.", "In the study in r²SCAN, the last hole at a charge of +2 is bound hardly more deeply, if at all, than one that traps itself in the perfect crystal, which gains 0.26 eV with its self-interaction avoided. So it may belong or pass to the host, and that charge may not be stable. In our tests on oxides of Zn, Cd or main-group metals, DD-RSH-CAM's gap was usually wider than the measured one, in nine of them by 0.7 eV on average. So this gap may be too wide, and levels may lie nearer one edge or both than is given."]}, "run_times": ["HSE06 single point, with a search for lower states, in our DFT code (80 atoms): 199 s on 8 vCPUs (AMD EPYC).", "HSE06 relaxation, with a search for lower states, in our DFT code (80 atoms): 94 s on 8 vCPUs (AMD EPYC).", "HSE06 band edges of the host in our DFT code (10 atoms): 11 s on 16 vCPUs (AMD EPYC).", "HSE06 relaxation of the host's own cell in our DFT code (10 atoms): 100 s on 8 vCPUs (Intel Xeon).", "HSE06 band edges of the host in our DFT code (10 atoms): 27 s on 8 vCPUs (Intel Xeon).", "HSE06 relaxation, with a search for lower states, in our DFT code, 8 runs (80 atoms): 13 to 30 s each on one H200.", "DD-RSH-CAM single point, with a search for lower states, in our DFT code (80 atoms): 254 s on 8 vCPUs (AMD EPYC).", "DD-RSH-CAM relaxation, with a search for lower states, in our DFT code (80 atoms): 207 s on 8 vCPUs (AMD EPYC).", "DD-RSH-CAM band edges of the host in our DFT code (10 atoms): 16 s on 16 vCPUs (AMD EPYC).", "DD-RSH-CAM relaxation of the host's own cell in our DFT code (10 atoms): 52 s on 8 vCPUs (AMD EPYC).", "DD-RSH-CAM band edges of the host in our DFT code (10 atoms): 79 s on 8 vCPUs (Intel Xeon).", "DD-RSH-CAM relaxation, with a search for lower states, in our DFT code, 8 runs (80 atoms): 20 to 42 s each on one H200.", "HSE06 single point, with a search for lower states, in our DFT code (80 atoms): 9 s on one H200.", "DD-RSH-CAM single point, with a search for lower states, in our DFT code (80 atoms): 10 s on one H200.", "HSE06 single point of a reference in our DFT code, 2 runs (2 to 32 atoms): 10 to 114 s each on 8 vCPUs (AMD EPYC).", "r²SCAN single point, with a search for lower states, in our DFT code, 4 runs (80 atoms): 33 to 44 s each on 8 vCPUs (AMD EPYC).", "r²SCAN single point of a reference in our DFT code, 2 runs (2 to 32 atoms): 9 to 12 s each on 8 vCPUs (AMD EPYC)."]}